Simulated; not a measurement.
{"formula": "Li4AlRhO6", "space_group": "C2", "property": "plasma frequency and Fermi velocity", "method": {"name": "r²SCAN", "program": "The DFT code and BoltzTraP2 26.3.1", "known_error": "In our tests on 28 metals, its plasma frequencies missed the measured ones by 13% in the median and were mostly too high, most of all in the magnets Fe and FeSn, at 1.7 and 2.6 times the measured."}, "notes": ["BoltzTraP2 interpolated the bands from 1720 irreducible k-points. The sums over the Fermi surface are at 300 K, without spin–orbit coupling. The plasma frequency is Drude's, unscreened. All electrons are taken to have one mean free path λ, which isn't calculated. Correlations that make electrons heavier are left out.", "These are the figures of the magnetic order that is given, and can change much with that order.", "The remaining notes are on the crystal's structure and ground state.", "Without a U, r²SCAN can turn an insulating oxide or halide with moments into a metal.", "r²SCAN can give a metal moments that are too large, or that the real one lacks, and can choose the wrong order."], "caution": "Some of these results are doubtful; see the notes after them.", "structure": {"cell": {"a": 4.988, "b": 8.622, "c": 5.026, "beta": 109.63}, "sites": [["Li", "2a", 0, 0, 0], ["Li", "2a", 0, 0.3196, 0], ["Li", "2a", 0, 0.6646, 0], ["Li", "2b", 0, 0.1612, 0.5], ["Al", "2b", 0, 0.4942, 0.5], ["Rh", "2b", 0, 0.8285, 0.5], ["O", "4c", 0.2214, 0.6566, 0.7286], ["O", "4c", 0.24, 0.4852, 0.2745], ["O", "4c", 0.2475, 0.3405, 0.7266]], "relaxed_in": "r²SCAN", "starting_structure": "a calculated one from the Open Quantum Materials Database"}, "values": {"plasma_frequency_eV": 0.56, "rms_fermi_velocity_1e5_m_per_s": 0.87, "resistivity_times_mean_free_path_1e-16_ohm_m2": 152, "lowest_plasma_frequency_eV": 0.45, "highest_plasma_frequency_eV": 0.64, "resistivity_times_mean_free_path_along_best_axis_1e-16_ohm_m2": 121, "resistivity_times_mean_free_path_along_worst_axis_1e-16_ohm_m2": 209, "spin_polarisation_of_current_percent": -100}, "ground_state": {"method": "r²SCAN", "program": "dft", "energy_above_hull_meV_per_atom": 11, "magnetic_order": "ferromagnetic"}, "notes_on_the_results": {"notes": ["The plasma frequency is 0.64 eV at 3° from a, 0.57 along b and 0.45 at 3° from the normal to the ab plane, with a root mean square of 0.56.", "The resistivity times λ is 121 × 10⁻¹⁶ Ω m² along a, 151 along b and 209 normal to the ab plane, with a harmonic mean of 152.", "The mean plasma frequency is 0.00 eV for the majority spin and 0.56 eV for the minority spin, which add in squares. In these sums the two spins have 0.00 and 0.13 states per eV and atom. With one relaxation time, the current's spin polarisation is 100%, in favour of the minority spin.", "In this method it has few carriers, whose number rests on a slight overlap of the bands, so these figures are only rough.", "The remaining notes are on the crystal's structure and ground state.", "The ground state leaves out spin–orbit coupling, which is strong on Rh, and can change or remove the moments, and with them the order and any gap."]}, "run_times": {"this_property": ["r²SCAN single point with band energies, 6 runs (12 atoms, 1,152 k-points, spin-polarised): from 48 s (bands at 222 k-points) to 1.8 min (bands at 320 k-points) on 16 vCPUs (Intel Xeon), summing to 8.3 min.", "BoltzTraP2, band interpolation and Boltzmann transport, 3 runs (12 atoms, 4 bands): from 4 s (222 irreducible k-points) to 16 s (1,720 irreducible k-points) on 4 vCPUs (AMD EPYC), summing to 25 s.", "Together these used 2.2 vCPU-hours."]}}